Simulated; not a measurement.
{"formula": "Y2Rh", "space_group": "C2/m", "property": "orbital make-up of the electronic states", "method": {"name": "r²SCAN, with Löwdin's projections of the states", "program": "our DFT code", "known_error": "In our tests on 61 crystals, our DFT code and VASP agreed within 0.05 eV on a centre and 1 point on a share nine times in ten, but another choice of orbitals often changes a share by 10 to 60% of itself, and typically moves a centre by 0.1 eV, or by 0.3 for an early metal's d and 0.7 for a metal's p."}, "notes": ["Our DFT code projects the states on free atoms' orbitals, made orthogonal by Löwdin's method, and our own script averages over energy, so counts and shares are approximate.", "A shell's centre is the mean energy of the middle 80% of its filled states, over all its element's atoms, and its marks are the means around their 10% and 90% points. Its count includes its share of the bonds, so a formally empty shell has one too.", "Energies are from the Fermi level, and states are counted down to −12 eV, or −17 for Y 4d. A shell may have gaps between its marks, so its centre is a mean and needn't be a level. Weight in a distant band can pull a mark far out, and the centre too.", "Densities of states are of both spins, and are converged to about 5%, except beside narrow peaks and in dips. Those at the Fermi level are averaged over about 0.1 eV, so beside a steep edge they take in its tail.", "The rest of the states lies in shells that aren't named, such as most elements' outer s, or in no orbital, as between the atoms. Most metals' empty p shells aren't projected on, so their neighbours' counts and shares take in part of that weight.", "The d shell of Y is wide enough to take in part of the neighbours' states, so its weight in the filled states and at the Fermi level can be too high."], "caution": "The crystal's structure or ground state is in some doubt; see the notes after the results.", "values": {"filled_shells": {"Y 4d": {"electrons_per_atom": 1.9, "centre_eV": -1.77, "lower_mark_eV": -3.3, "upper_mark_eV": -0.2}, "Rh 4d": {"electrons_per_atom": 8.4, "centre_eV": -2.55, "lower_mark_eV": -3.4, "upper_mark_eV": -1.6}}, "states_at_the_fermi_level_per_eV_per_atom": 0.86, "mean_states_per_eV_per_atom_in_ranges_from_the_fermi_level": {"−1.5 to 0 eV": 0.68, "−0.3 to 0 eV": 0.79, "0 to 0.3 eV": 0.79, "0 to 1.5 eV": 0.94}, "shares_at_the_fermi_level_percent": {"Y 4d": 74, "Rh 4d": 10, "the rest": 17}, "states_at_the_fermi_level_per_eV_per_atom_of_its_element": {"Y 4d": 0.94, "Rh 4d": 0.25}}, "structure": {"cell": {"a": 12.066, "b": 3.775, "c": 8.157, "beta": 124.33}, "sites": [["Y", "4i", 0.0809, 0, 0.3825], ["Y", "4i", 0.3285, 0, 0.9174], ["Rh", "4i", 0.3704, 0, 0.306]], "relaxed_in": "r²SCAN", "starting_structure": "a calculated one from the Alexandria database"}, "ground_state": {"method": "r²SCAN", "program": "our DFT code", "energy_above_hull_meV_per_atom": 34, "magnetic_order": "ferromagnetic", "kind_of_order_is_decided_in_this_method": false}, "notes_on_the_results": {"notes": ["Within 1.5 eV of the Fermi level the density of states, per eV and atom and averaged over about 0.1 eV, is highest (1.24) at the upper end of that range. Within 1.5 eV of the Fermi level it is lowest (0.52) at −0.65 eV.", "The remaining notes are on the crystal's structure and ground state.", "The magnetic order is undecided, since a rougher run with opposed spins, which are slight within the atomic spheres, ended near or below parallel spins and wasn't followed up. DFT often gives a metal weak moments that the real one lacks, so this one's may not be real."]}, "run_times": {"this_property": ["Our DFT code, r²SCAN single point with density of states (6 atoms, 10×10×10 k-mesh, 19×19×19 k-mesh for the density of states, spin-polarised): 2.6 min on 16 vCPUs (AMD EPYC)."]}}